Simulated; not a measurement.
{"formula": "La6GeSe4", "space_group": "Cmcm", "property": "magnetic ground state among collinear orders", "method": {"name": "r²SCAN+rVV10", "program": "dft", "known_error": "On metals with no moment on V to Ni or in an f shell in our tests, it told rightly whether a magnet has a net moment or is an antiferromagnet in 4 of 7, gave moments to 7 of 18 that have no magnetic order, and made weak magnets' moments several times too large. Its competing phases and elements may have used any of our builds. Put on one zero, their energies agreed within 0.13 meV per atom in nine of ten, but about one magnetic run in fifty ended in another state."}, "notes": ["The moments are spins alone, and a site's is that within a sphere whose radius is about 0.4 of its atom's shortest bond.", "A label such as La2 counts that element's sites, in the structure's order.", "The polarisation is averaged over about 0.1 eV."], "caution": "Some of these results are doubtful; see the notes after them.", "values": {"magnetic_order": "ferromagnetic", "kind_of_order_is_decided_in_this_method": false, "net_moment_μB_per_formula_unit": 1.78, "magnetisation_T": 0.064, "site_moments_μB": {"La2": 0.13, "La3": 0.07, "La4": 0.14, "Ge": -0.04}, "spin_polarisation_at_fermi_level_percent": 3, "list_of_orders": [{"order": "parallel spins", "energy_meV_per_magnetic_atom": 0}, {"order": "no moments", "energy_meV_per_magnetic_atom": 14.8}]}, "structure": {"cell": {"a": 4.292, "b": 14.027, "c": 21.628}, "sites": [["La", "4a", 0, 0, 0], ["La", "4c", 0, 0.1755, 0.25], ["La", "8f", 0, 0.2716, 0.5898], ["La", "8f", 0, 0.4431, 0.1679], ["Ge", "4c", 0, 0.8298, 0.25], ["Se", "8f", 0, 0.0855, 0.1262], ["Se", "8f", 0, 0.3606, 0.0393]], "relaxed_in": "r²SCAN+rVV10", "starting_structure": "a calculated one from the Alexandria database"}, "ground_state": {"method": "r²SCAN+rVV10", "program": "dft", "energy_above_hull_meV_per_atom": 68}, "notes_on_the_results": {"notes": ["A rougher run with slight opposed spins ended close enough in energy to parallel spins that those may not be the lowest, so the kind of order isn't decided.", "By their coarse meshes of k-points, the list's energies can be several meV off.", "The pairs that Se bridges at over 140° are La–Se–La at 6.07 Å (178°) and 6.11 Å (178°). DFT often gives a metal weak moments that the real one lacks, so this one's may not be real.", "This is the lowest state found from eight collinear starts. The list's distances and energies, per magnetic atom, are from rougher runs with fewer k-points, on the structure relaxed from parallel spins. With the two compared states relaxed and with the full k-points, the best other state lies 10.1 meV per magnetic atom higher. One rougher run, whose opposed spins are slight within the atomic spheres, ended 4.0 meV per magnetic atom above parallel spins, and isn't counted among the other states. So parallel spins may lead by less or not at all. The atoms that count as magnetic here are 5/6 of the La."]}}